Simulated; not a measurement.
{"formula": "Ni5AsSe2", "space_group": "I4/mmm", "property": "magnetic moments under pressure", "method": {"name": "r²SCAN+rVV10, from cells of slightly less and more volume with the shape and atoms relaxed, at 0 K", "program": "dft", "known_error": "In our tests of r²SCAN on three strongly magnetic metals, the net moment's fall with pressure was within 12% of the measured one in two of them, but three times too small in YFe₂, and in 29 crystals whose d ln m/d ln V was 1 or more, another meta-GGA found no magnetic order in half, and typically differed by a factor of two in the rest."}, "notes": ["Its molecules, chains or layers are only weakly bound to one another, so the modulus, and any slope per GPa, is rough."], "caution": "Some of these results are doubtful; see the notes after them.", "values": {"log_moment_slope_with_log_volume": null, "hydrostatic_bulk_modulus_GPa": 55.6}, "structure": {"cell": {"a": 3.619, "c": 17.586}, "sites": [["Ni", "2a", 0, 0, 0], ["Ni", "8g", 0, 0.5, 0.0965], ["As", "2b", 0, 0, 0.5], ["Se", "4e", 0, 0, 0.1789]], "relaxed_in": "r²SCAN+rVV10", "starting_structure": "a calculated one from the Alexandria database"}, "ground_state": {"method": "r²SCAN+rVV10", "program": "dft", "energy_above_hull_meV_per_atom": 23, "magnetic_order": "ferromagnetic", "kind_of_order_is_decided_in_this_method": false}, "notes_on_the_results": {"notes": ["With 2% less and more volume (steps of 0.02 in ln V), and the shape and atoms relaxed, in the same magnetic order, the pressure changes by +1.27 and −0.95 GPa, which is a bulk modulus of 55.6 GPa. Each 1% of volume changes a by 0.20% and c by 0.60%.", "The integral of the spin density's size, which is 0.12 μB per atom, changes by +4.50% when squeezed and by −8.23% when stretched. Those make no single slope, as where the spin state changes. The squeezed side alone gives a d ln m/d ln V of −2.25 and the stretched side −4.12, and neither counts as a result.", "The remaining notes are on the crystal's structure and ground state.", "The magnetic order is undecided, since the lowest states are too close to rank with confidence. DFT often gives a metal weak moments that the real one lacks, so this one's may not be real."]}, "run_times": {"this_property": ["r²SCAN+rVV10 relaxation in a fixed cell, 5 runs (8 atoms, 800 k-points, spin-polarised): from 15 s (1 step) to 31 s (3 steps) on 16 vCPUs (AMD EPYC), summing to 1.9 min."]}}